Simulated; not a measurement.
{"formula": "Hg3Nb2(SO4)F10", "space_group": "Fdd2", "property": "effective masses", "method": {"name": "r²SCAN+rVV10 without spin–orbit coupling or phonons, as the bare bands' conductivity masses, averaged over each edge's carriers at 300 K", "program": "The DFT code and BoltzTraP2 26.3.1"}, "notes": ["A carrier's mass is the harmonic mean over directions.", "The distance to the next band is the least at one k-point, among the states within 0.1 eV of the edge.", "Spin–orbit coupling on its heavy atoms can change the masses markedly.", "Coordinates of k are in the reciprocal axes of the conventional cell.", "The remaining notes are on the crystal's structure and ground state.", "The gap of a halide in r²SCAN+rVV10 is typically 25 to 35% too narrow, by our tests."], "caution": "Some of these results are doubtful; see the notes after them.", "values": {"electron_mass_mₑ": 3.9, "electron_masses_by_direction_mₑ": {"along a": 2.8, "along b": 3.0, "along c": 14}, "electron_density_of_states_mass_mₑ": 4.2, "effective_density_of_conduction_states_at_300_K_per_cm3": 2.2e+20, "conduction_bottom_at": "Γ", "distance_to_the_next_conduction_band_eV": 0.0, "hole_mass_mₑ": 2.3, "hole_masses_by_direction_mₑ": {"along b": 1.5, "along a": 2.0, "along c": 8.5}, "hole_density_of_states_mass_mₑ": 4.3, "effective_density_of_valence_states_at_300_K_per_cm3": 2.3e+20, "valence_top_at": "near k = (0, 0, 0.38)", "distance_to_the_next_valence_band_eV": 0.01}, "structure": {"cell": {"a": 15.738, "b": 17.986, "c": 8.795}, "sites": [["Hg", "8a", 0, 0, 0], ["Hg", "16b", 0.1141, 0.1005, 0.961], ["Nb", "16b", 0.0572, 0.3051, 0.73], ["S", "8a", 0, 0, 0.5861], ["O", "16b", 0.041, 0.4445, 0.182], ["O", "16b", 0.0628, 0.0366, 0.4827], ["F", "16b", 0.0442, 0.1998, 0.7339], ["F", "16b", 0.0613, 0.1847, 0.2284], ["F", "16b", 0.064, 0.3047, 0.9458], ["F", "16b", 0.0665, 0.3076, 0.5165], ["F", "16b", 0.0742, 0.409, 0.7352]], "relaxed_in": "r²SCAN+rVV10", "starting_structure": "a calculated one from the Materials Project"}, "ground_state": {"method": "r²SCAN+rVV10", "program": "dft", "energy_above_hull_meV_per_atom": 0, "magnetic_order": "none"}, "notes_on_the_results": {"on_the_method": {"known_error": "We have no test on bands as narrow as its electrons', whose masses depend strongly on the functional, and whose real carriers often hop as small polarons, while in our tests the holes' masses of nine semiconductors were 13% off HSE06's."}}, "run_times": {"this_property": ["r²SCAN+rVV10 single point with band energies, 6 runs (40 atoms, 3×3×3 k-mesh): from 20 s (bands at 6 k-points) to 4.8 min (bands at 320 k-points) on 16 vCPUs (AMD EPYC), summing to 15 min.", "BoltzTraP2, band interpolation and Boltzmann transport (40 atoms, 14 bands, 395 irreducible k-points): 13 s on 4 vCPUs (AMD EPYC).", "Together these used 4.1 vCPU-hours."]}}